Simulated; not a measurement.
{"formula": "Ca3Ga3Al", "space_group": "C2/m", "property": "optical response and colour of a metal", "method": {"name": "r²SCAN", "program": "dft", "known_error": "In our tests on 21 metals, its reflectance near 633 nm missed the measured one by 4 percentage points in the median, but by 19 to 28 in copper, TiN and AuAl₂, and in an earlier test by 38 in VN."}, "notes": ["The spectrum is that of independent particles, without local fields or spin–orbit coupling. The free electrons' damping isn't calculated, but taken as 0.1 eV. The transitions between bands are smeared by 0.1 eV, and their lifetimes, which would smooth peaks and dips, are left out.", "A reflectance is a flat surface's at normal incidence, and the colour is that of its mirror reflection in daylight. They and ε are means over polarisations. The film is free-standing and has that mean ε, and the sunlight is AM1.5G. The sphere is far smaller than the wavelength, and a value for a range is a mean over photon energy. The dip is the lowest clear local minimum from 390 to 750 nm, and its place is only rough.", "The lowest plasmon is taken as the first energy at which ε₁ rises through zero with an ε₂ under 2, or under 5 if that zero is sharp. The strongest peak of energy loss can lie far higher. Over 8 eV ε₁ often grazes zero, so the plasmon can be many eV wide, and another zero could have counted. Its energy hasn't been tested against measurement."], "values": {"unscreened_plasma_energy_of_free_electrons_eV": 2.86, "least_unscreened_plasma_energy_over_polarisations_eV": 2.34, "polarisation_of_plasmon_and_onset": "in the direction in which the crystal conducts best", "lowest_plasmon_eV": 12.48, "interband_onset_eV": null, "reflectance_percent": {"450 nm": 51, "550 nm": 52, "633 nm": 53, "650 nm": 54}, "permittivity_at_633_nm": {"ε1": -1.1, "ε2": 18}, "dip_in_reflectance": {"wavelength_nm": 460, "reflectance_percent": 51}, "interband_ε2": {"0.5 eV": 42, "0.75 eV": 30, "1 eV": 19, "1.25 eV": 24, "1.5 eV": 27, "2 eV": 18, "3 eV": 12, "5 eV": 5.4}, "plasmonic_quality_−ε1/ε2_at_633_nm": 0.06, "colour_CIELAB": {"L*": 78, "a*": 0, "b*": 1, "C*": 1}, "sunlight_absorbed_by_an_opaque_piece_percent": 45, "daylight_through_a_10_nm_film_percent": 26, "width_of_hyperbolic_range_eV": 0.0, "absorption_of_a_small_sphere_in_water_um2_per_um3": {"400 to 700 nm": 17, "700 to 1350 nm": 5.9}, "mean_interband_ε2_from_800_to_2500_nm": 27}, "structure": {"cell": {"a": 11.102, "b": 4.445, "c": 14.686, "beta": 110.79}, "sites": [["Ca", "4i", 0.0261, 0, 0.3797], ["Ca", "4i", 0.1065, 0, 0.9228], ["Ca", "4i", 0.2437, 0, 0.2262], ["Ga", "4i", 0.372, 0, 0.4593], ["Ga", "4i", 0.3981, 0, 0.9241], ["Ga", "4i", 0.4574, 0, 0.7683], ["Al", "4i", 0.2599, 0, 0.599]], "relaxed_in": "r²SCAN", "starting_structure": "a calculated one from the Alexandria database"}, "ground_state": {"method": "r²SCAN", "program": "dft", "energy_above_hull_meV_per_atom": 4, "magnetic_order": "none"}, "notes_on_the_results": {"notes": ["The free electrons' plasma energy is 2.86 eV (3.6 along b, 2.4 at 26° from c and 2.3 at 47° from a). The plasmon is given for light polarised in the direction in which the crystal conducts best. That polarisation's ε₁ first rises through zero at 1.46 eV, but with an ε₂ of 14 that is too damped to count as a plasmon. The lowest zero that is sharp, or has little loss, is the plasmon at 12.48 eV.", "Up to 8 eV, the mean ε₂ of the transitions between bands has a local peak of 28 at 1.4 eV. For light polarised in the direction in which the crystal conducts best, the ε₂ of the transitions between bands is already over 1 at 0.3 eV, the lowest energy that is looked at, so no onset is given. A clear window, in which it stays under 1 just above the plasmon, is looked for only where the plasmon lies under 5 eV.", "At 633 nm, by axis, ε is −6.7 + 17i nearly perpendicular to the ab plane, −0.80 + 25i at 9° from a and 4.0 + 13i along b. Depending on the polarisation, the reflectance runs from 43 to 59%, a contrast of 17 points by the unrounded values.", "The absorption of a small sphere of it in water has no strong, clear peak between 0.5 and 5 eV, but rises to 92 μm² per μm³ by 5 eV. The sphere's plasmon needs ε₁ near −3.5 and a small ε₂.", "From 0.52 eV to 2.39 eV, ε₁ is negative for one polarisation and positive for another. But to count as hyperbolic it has to be larger in size than ε₂ in both, and no such range is 0.05 eV wide. Within that stretch it comes nearest at 0.96 eV, where ε is −11 + 16i along b and 14 + 20i at 10° from a."]}, "run_times": {"this_property": ["r²SCAN single point with independent-particle optics (14 atoms, 200 k-points, 100-point k-mesh for the optics, 199 bands, k·p interpolation between the k-points): 63 s on 16 vCPUs (AMD EPYC)."]}}